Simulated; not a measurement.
{"formula": "MnTiN2", "space_group": "I4_1/amd", "property": "optical response and colour of a metal", "method": {"name": "r²SCAN", "program": "dft", "known_error": "In our tests on 21 metals, its reflectance near 633 nm missed the measured one by 4 percentage points in the median, but by 19 to 28 in copper, TiN and AuAl₂, and in an earlier test by 38 in VN."}, "notes": ["The spectrum is that of independent particles, without local fields or spin–orbit coupling. The free electrons' damping isn't calculated, but taken as 0.1 eV. The transitions between bands are smeared by 0.1 eV, and their lifetimes, which would smooth peaks and dips, are left out.", "A reflectance is a flat surface's at normal incidence, and the colour is that of its mirror reflection in daylight. They and ε are means over polarisations. The film is free-standing and has that mean ε, and the sunlight is AM1.5G. The sphere is far smaller than the wavelength, and a value for a range is a mean over photon energy. The dip is the lowest clear local minimum from 390 to 750 nm, and its place is only rough.", "These are the figures of the magnetic order that is given, and can change much with that order. The plasma energy and colour can be far off if the moments are false.", "The lowest plasmon is taken as the first energy at which ε₁ rises through zero with an ε₂ under 2, or under 5 if that zero is sharp. The strongest peak of energy loss can lie far higher. Over 8 eV ε₁ often grazes zero, so the plasmon can be many eV wide, and another zero could have counted. Its energy hasn't been tested against measurement.", "The remaining notes are on the crystal's structure and ground state.", "r²SCAN can give a metal moments that are too large, or that the real one lacks, and can choose the wrong order."], "structure": {"origin_choice": 2, "cell": {"a": 4.181, "c": 8.744}, "sites": [["Mn", "4a", 0, 0.75, 0.125], ["Ti", "4b", 0, 0.25, 0.375], ["N", "8e", 0, 0.25, 0.1315]], "relaxed_in": "r²SCAN", "starting_structure": "a calculated one from the Alexandria database"}, "values": {"unscreened_plasma_energy_of_free_electrons_eV": 4.95, "least_unscreened_plasma_energy_over_polarisations_eV": 2.96, "polarisation_of_plasmon_and_onset": "across c", "lowest_plasmon_eV": 11.79, "interband_onset_eV": null, "reflectance_percent": {"450 nm": 28, "550 nm": 33, "633 nm": 48, "650 nm": 49}, "permittivity_at_633_nm": {"ε1": -2.3, "ε2": 7.2}, "dip_in_reflectance": {"wavelength_nm": 490, "reflectance_percent": 25}, "interband_ε2": {"0.5 eV": 45, "0.75 eV": 21, "1 eV": 19, "1.25 eV": 14, "1.5 eV": 10, "2 eV": 6.5, "3 eV": 5.9, "5 eV": 8.7}, "plasmonic_quality_−ε1/ε2_at_633_nm": 0.31, "colour_CIELAB": {"L*": 66, "a*": 12, "b*": 11, "C*": 17}, "sunlight_absorbed_by_an_opaque_piece_percent": 48, "daylight_through_a_10_nm_film_percent": 57, "width_of_hyperbolic_range_eV": 0.0, "absorption_of_a_small_sphere_in_water_um2_per_um3": {"400 to 700 nm": 24, "700 to 1350 nm": 9.6}, "mean_interband_ε2_from_800_to_2500_nm": 19}, "ground_state": {"method": "r²SCAN", "program": "dft", "energy_above_hull_meV_per_atom": 30, "magnetic_order": "ferromagnetic"}, "notes_on_the_results": {"notes": ["The free electrons' plasma energy is 4.95 eV (5.7 across c and 3.0 along c). The plasmon is given for light polarised across c, where the crystal conducts best. That polarisation's ε₁ first rises through zero at 2.34 eV, but with an ε₂ of 4.8 that is too damped to count as a plasmon. With such a loss a zero counts only if its width is under a fifth of its energy, and this one's width is 0.83 eV. The lowest zero that is sharp, or has little loss, is the plasmon at 11.79 eV.", "Up to 8 eV, the mean ε₂ of the transitions between bands has local peaks of 46 at 0.5 eV and 11 at 4.6 eV. For light polarised across c, the ε₂ of the transitions between bands is already over 1 at 0.3 eV, the lowest energy that is looked at, so no onset is given. A clear window, in which it stays under 1 just above the plasmon, is looked for only where the plasmon lies under 5 eV.", "At 633 nm, by axis, ε is −4.7 + 6.9i across c and 2.5 + 7.9i along c. Depending on the polarisation, it reflects 55% across c and 33% along c, a contrast of 22 points.", "Between 0.5 and 5 eV, a small sphere of it in water absorbs with its most prominent peak at 2.16 eV, where its cross-section for each volume is 32 μm² per μm³ and ε is −2.2 + 5.4i for the polarisation that absorbs most. By 5 eV that cross-section has risen further, to 45. The sphere's plasmon needs ε₁ near −3.5 and a small ε₂.", "From 1.52 eV to 2.33 eV, ε₁ is negative for one polarisation and positive for another, and that is the widest of several such stretches. But to count as hyperbolic it has to be larger in size than ε₂ in both, and no such range is 0.05 eV wide. Within that stretch it comes nearest at 2.12 eV, where ε is −2.7 + 5.7i across c and 3.1 + 6.4i along c."]}, "run_times": {"this_property": ["r²SCAN single point with independent-particle optics (8 atoms, 1,152 k-points, 288-point k-mesh for the optics, 89 bands, k·p interpolation between the k-points, spin-polarised): 64 s on 4 vCPUs (AMD EPYC)."]}}